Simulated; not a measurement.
{"material": "amorphous SiO₂/largely crystalline HfO₂ with an oxide layer of 50% Li and 50% Ti", "family": "dipole layers between amorphous silica and largely crystalline hafnia", "design": {"dopant": "Li", "codopant": "Ti", "share": 50}, "added_cations_1e14_per_cm2": {"Li": 3.63, "Ti": 3.63}, "method": "Learned potentials made this structure. NEP89 quenched the two films, and PET-MAD relaxed them, and then, with every mass set to 25 u, melted the middle of the stack at 5000 K, held it at 3200 K for 4.5 ps, cooled it to 1400 K in 9 ps and then to 100 K, and relaxed it. r²SCAN at 500 eV (PAW, Γ point, dipole correction) then relaxed it for up to 12 steps, towards 0.12 eV/Å. Atoms tagged 0 stayed where the potentials put them, and those tagged 2 moved as one body. The undoped stacks' and crystalline oxides' values were calculated beforehand in the DFT code, with the same PAW files. A threshold shift is the vacuum step of a blank, which is the same stack with a layer of HfO₂, less this stack's.", "check_against_measurements": "This method missed its check: for six elements, differences between mean shifts were 0.32 V off, where 0.25 was allowed and predicting no change gives 0.44. That supports a large change's direction, and not its size. The other quantities are unchecked. No measured shift was compared for Li. Measured with Ti alone, in other stacks: about +0.25 V for 1 nm of its oxide (Maeng et al., Applied Physics Letters 96, 082905, 2010).", "limits": "There is no silicon channel, gate metal or fixed charge, and the layer was put at the interface by hand. The potentials have no explicit long-range electrostatics. PET-MAD's energies favour large dipoles more than r²SCAN's do, so it probably exaggerates differences between layers. The slab's free faces can set its gap. The melt's height is fixed by an assumed volume for each oxide, which the added thickness mostly repeats.", "note": "This is one small glass. Its step scatters from glass to glass by 0.6 to 1.2 V, depending on the layer, so only the mean of many is a prediction. A state's shares are as the DFT code divides it among the atoms, and another division would give other shares.", "zero_of_the_shifts": "The blank only adds HfO₂ to HfO₂, which should shift nothing, yet its vacuum step lies 0.26 ± 0.05 V from that of the stack with no layer, for an unknown cause. So the zero of these shifts is unsure by about that much, and those from the blank were mostly more negative than the measured ones.", "threshold_shift_of_all_cells_V": {"mean": -0.652, "standard_error": 0.075, "cells": 128, "mean_from_the_stack_with_no_layer": -0.387}, "r2SCAN": {"vacuum_step_hafnia_less_silica_eV": -2.269, "slab_gap_eV": 2.464, "highest_filled_state_shares": {"Si": 0.04, "O": 0.93, "Hf": 0.0, "Ti": 0.0, "Li": 0.04}, "lowest_empty_state_shares": {"Si": 0.0, "O": 0.22, "Hf": 0.03, "Ti": 0.75, "Li": 0.0}, "threshold_shift_V": 0.663, "largest_force_left_eV_per_angstrom": 0.11, "dopants": {"Li": {"effective_coordination_number": 2.82, "oxygen_bond_angstrom": 1.964, "share_of_its_oxygens_on_Si": 1.0, "share_of_its_oxygens_on_Hf": 0.11}, "Ti": {"effective_coordination_number": 4.67, "oxygen_bond_angstrom": 1.881, "share_of_its_oxygens_on_Si": 0.47, "share_of_its_oxygens_on_Hf": 0.47}}, "Si_O_Si_bridges": 41, "oxygens_on_one_Si": 14, "O_O_bonds": 0}, "structure_from_the_learned_potentials": {"cell_angstrom": [10.5, 10.5, 28.0], "elements": "Si Si O O Si O O Si O Si Si Si O O O O Si Si O O O O Si O O O O O Si O Si O O O O O Si O Si O Si O O O O O O O O O Si O Si Si Si Si O Si O O O O O Si Si O O O O O O Si O Hf O Hf O O O O O O O O O Hf O Hf Hf O O O O O O Hf Hf O Hf Hf O O O O O O Hf Hf O Hf Hf Hf O O Hf O Hf O O Hf O Hf O O Hf Hf O Hf O O O O O O Hf O O O O Hf O Hf O O O Ti Ti O Li Li O Li O O O Li O Ti O O Ti O", "tags": "011000010001101000101101010110100101011010111000000101110001111011010101222121111121211212211212111121122221112122212222222212112221112211221111111111111111111111", "positions_angstrom": [[4.136, 7.156, 6.213], [7.919, 8.908, 12.742], [7.606, 1.908, 10.884], [8.192, 3.64, 8.531], [0.783, 10.255, 5.865], [3.46, 0.611, 8.897], [5.888, 6.121, 8.431], [1.716, 5.936, 11.088], [10.328, 5.417, 7.81], [1.398, 2.364, 6.358], [1.23, 7.497, 5.784], [5.571, 7.538, 11.677], [6.425, 8.85, 11.998], [1.045, 3.868, 5.934], [3.017, 2.742, 10.19], [9.166, 0.664, 8.73], [3.33, 0.616, 7.289], [4.938, 7.411, 8.828], [0.983, 4.015, 15.512], [4.761, 0.127, 6.75], [1.94, 9.083, 17.261], [6.625, 6.372, 11.292], [5.347, 4.935, 7.409], [3.324, 0.552, 11.576], [4.253, 4.158, 8.318], [4.8, 7.077, 13.015], [7.31, 9.97, 6.966], [1.462, 6.426, 9.588], [6.535, 4.789, 11.438], [4.71, 5.647, 6.094], [8.415, 3.121, 10.086], [0.608, 2.029, 7.739], [0.932, 1.259, 5.229], [1.15, 0.789, 10.028], [3.703, 7.352, 7.772], [3.161, 5.134, 10.848], [5.804, 9.42, 7.034], [5.436, 3.979, 10.582], [2.402, 4.795, 15.551], [8.168, 1.87, 6.584], [0.014, 1.539, 9.153], [9.794, 10.191, 6.461], [9.039, 8.256, 11.868], [8.11, 0.043, 12.844], [2.117, 7.263, 12.013], [0.265, 6.257, 5.34], [1.03, 7.616, 7.413], [5.348, 8.243, 5.966], [2.071, 10.156, 6.883], [5.714, 8.797, 8.538], [7.937, 3.423, 6.958], [9.979, 2.718, 10.113], [8.584, 0.428, 7.208], [2.738, 1.156, 10.216], [3.932, 4.041, 9.935], [7.336, 3.948, 14.103], [6.418, 3.913, 6.781], [10.377, 4.962, 6.247], [2.784, 7.264, 5.356], [4.57, 7.573, 10.392], [3.666, 1.959, 13.87], [8.057, 4.398, 11.017], [7.84, 2.528, 13.488], [0.256, 6.779, 8.578], [4.183, 0.676, 12.955], [2.79, 5.4, 14.099], [2.973, 2.084, 6.66], [9.546, 7.443, 9.31], [0.846, 8.879, 5.014], [6.197, 4.424, 12.996], [8.918, 4.305, 6.003], [7.307, 1.38, 12.433], [3.575, 0.339, 22.922], [10.195, 7.336, 21.459], [6.061, 2.087, 21.159], [8.643, 5.666, 18.849], [6.059, 5.586, 21.166], [4.494, 8.848, 17.205], [7.424, 0.346, 19.176], [7.052, 1.956, 17.33], [1.985, 2.111, 17.268], [9.948, 9.2, 17.353], [0.81, 9.085, 21.166], [8.536, 5.058, 14.228], [0.807, 5.587, 21.172], [0.628, 7.411, 17.424], [4.998, 5.648, 17.423], [2.282, 2.088, 22.551], [5.913, 0.329, 17.648], [8.823, 3.836, 22.927], [8.784, 2.092, 20.963], [9.931, 2.035, 17.337], [9.955, 0.369, 19.288], [3.537, 2.094, 20.967], [4.676, 0.244, 19.26], [10.194, 3.837, 21.456], [3.216, 2.19, 18.95], [7.642, 6.43, 16.757], [0.587, 3.722, 17.551], [8.5, 2.088, 18.813], [6.06, 9.086, 21.163], [4.698, 0.439, 15.854], [9.84, 3.772, 19.32], [3.535, 9.085, 20.97], [3.573, 3.836, 22.925], [8.781, 5.586, 20.97], [2.281, 5.585, 22.555], [3.246, 9.003, 18.878], [6.492, 3.865, 15.46], [8.557, 9.152, 18.849], [2.281, 9.085, 22.554], [0.757, 0.326, 17.609], [8.824, 0.339, 22.917], [8.822, 7.336, 22.929], [7.53, 9.085, 22.551], [9.945, 7.417, 19.219], [10.198, 0.337, 21.45], [6.382, 3.835, 22.976], [3.532, 5.586, 20.969], [7.532, 2.088, 22.547], [3.572, 7.336, 22.924], [4.948, 0.337, 21.452], [6.384, 0.338, 22.977], [1.132, 3.835, 22.983], [3.406, 5.609, 18.789], [7.53, 5.585, 22.554], [4.543, 2.141, 17.447], [5.858, 3.738, 17.329], [1.135, 0.338, 22.977], [1.132, 7.339, 22.986], [6.382, 7.337, 22.979], [2.132, 0.398, 15.589], [10.145, 5.523, 17.532], [2.154, 0.334, 19.076], [4.944, 3.836, 21.451], [8.784, 9.083, 20.968], [2.633, 7.92, 15.054], [4.682, 7.374, 19.32], [0.81, 2.088, 21.163], [4.945, 7.334, 21.453], [2.147, 7.238, 18.961], [6.033, 7.421, 17.687], [7.403, 4.074, 18.6], [4.64, 3.838, 19.297], [7.819, 8.103, 14.194], [3.072, 7.129, 13.489], [3.408, 1.812, 15.745], [3.644, 3.752, 15.792], [9.237, 8.936, 10.191], [9.386, 6.573, 11.1], [7.393, 7.333, 19.16], [4.352, 3.912, 13.836], [5.712, 1.108, 12.587], [3.9, 9.768, 13.734], [2.102, 3.963, 18.946], [10.486, 4.66, 13.479], [10.238, 7.16, 15.548], [8.579, 6.753, 15.163], [0.481, 5.259, 11.807], [2.257, 5.745, 16.898], [3.347, 9.501, 15.563], [7.07, 9.174, 17.328]]}, "structure_after_r2SCAN": {"cell_angstrom": [10.5, 10.5, 28.0], "elements": "Si Si O O Si O O Si O Si Si Si O O O O Si Si O O O O Si O O O O O Si O Si O O O O O Si O Si O Si O O O O O O O O O Si O Si Si Si Si O Si O O O O O Si Si O O O O O O Si O Hf O Hf O O O O O O O O O Hf O Hf Hf O O O O O O Hf Hf O Hf Hf O O O O O O Hf Hf O Hf Hf Hf O O Hf O Hf O O Hf O Hf O O Hf Hf O Hf O O O O O O Hf O O O O Hf O Hf O O O Ti Ti O Li Li O Li O O O Li O Ti O O Ti O", "tags": "011000010001101000101101010110100101011010111000000101110001111011010101222121111121211212211212111121122221112122212222222212112221112211221111111111111111111111", "positions_angstrom": [[4.136, 7.156, 6.213], [7.944, 9.064, 12.664], [7.592, 1.981, 10.89], [8.192, 3.64, 8.531], [0.783, 10.255, 5.865], [3.46, 0.611, 8.897], [5.888, 6.121, 8.431], [1.767, 6.03, 11.092], [10.328, 5.417, 7.81], [1.398, 2.364, 6.358], [1.23, 7.497, 5.784], [5.632, 7.656, 11.624], [6.503, 8.984, 11.833], [1.045, 3.868, 5.934], [3.022, 2.776, 10.189], [9.166, 0.664, 8.73], [3.33, 0.616, 7.289], [4.938, 7.411, 8.828], [0.946, 4.366, 15.309], [4.761, 0.127, 6.75], [1.905, 9.412, 17.141], [6.68, 6.48, 11.254], [5.347, 4.935, 7.409], [3.33, 0.561, 11.519], [4.253, 4.158, 8.318], [4.866, 7.313, 12.998], [7.31, 9.97, 6.966], [1.481, 6.394, 9.562], [6.557, 4.894, 11.364], [4.71, 5.647, 6.094], [8.422, 3.169, 10.083], [0.608, 2.029, 7.739], [0.932, 1.259, 5.229], [1.139, 0.817, 10.026], [3.703, 7.352, 7.772], [3.19, 5.169, 10.887], [5.804, 9.42, 7.034], [5.458, 4.056, 10.539], [2.39, 5.114, 15.355], [8.168, 1.87, 6.584], [-0.0, 1.558, 9.148], [9.794, 10.191, 6.461], [9.133, 8.439, 11.868], [8.106, 0.182, 12.88], [2.185, 7.443, 11.887], [0.265, 6.257, 5.34], [1.03, 7.616, 7.413], [5.348, 8.243, 5.966], [2.071, 10.156, 6.883], [5.714, 8.797, 8.538], [7.937, 3.423, 6.958], [9.979, 2.743, 10.111], [8.584, 0.428, 7.208], [2.726, 1.192, 10.185], [3.933, 4.081, 9.933], [7.313, 4.131, 14.03], [6.418, 3.913, 6.781], [10.377, 4.962, 6.247], [2.784, 7.264, 5.356], [4.58, 7.593, 10.387], [3.604, 2.103, 13.703], [8.076, 4.466, 10.991], [7.78, 2.668, 13.49], [0.256, 6.779, 8.578], [4.158, 0.773, 12.89], [2.83, 5.804, 13.968], [2.973, 2.084, 6.66], [9.579, 7.466, 9.342], [0.846, 8.879, 5.014], [6.175, 4.571, 12.921], [8.918, 4.305, 6.003], [7.285, 1.495, 12.439], [3.547, 0.667, 22.758], [10.167, 7.665, 21.295], [6.033, 2.416, 20.994], [8.619, 5.99, 18.677], [6.031, 5.914, 21.002], [4.436, 9.1, 17.056], [7.404, 0.661, 19.014], [7.034, 2.268, 17.194], [1.959, 2.461, 17.102], [9.923, 9.529, 17.179], [0.782, 9.413, 21.002], [8.532, 5.222, 14.133], [0.78, 5.916, 21.008], [0.591, 7.743, 17.235], [4.968, 5.954, 17.268], [2.254, 2.416, 22.386], [5.896, 0.653, 17.484], [8.796, 4.164, 22.763], [8.756, 2.42, 20.799], [9.912, 2.379, 17.168], [9.932, 0.699, 19.121], [3.509, 2.422, 20.802], [4.659, 0.548, 19.092], [10.167, 4.165, 21.292], [3.188, 2.517, 18.78], [7.637, 6.673, 16.675], [0.586, 4.067, 17.382], [8.496, 2.41, 18.652], [6.032, 9.414, 20.999], [4.62, 0.702, 15.727], [9.838, 4.096, 19.152], [3.508, 9.413, 20.806], [3.545, 4.165, 22.761], [8.754, 5.914, 20.806], [2.253, 5.914, 22.391], [3.218, 9.32, 18.736], [6.485, 4.15, 15.39], [8.53, 9.474, 18.68], [2.253, 9.414, 22.39], [0.734, 0.671, 17.422], [8.796, 0.668, 22.753], [8.794, 7.665, 22.765], [7.502, 9.413, 22.387], [9.92, 7.747, 19.046], [10.17, 0.665, 21.286], [6.354, 4.164, 22.812], [3.504, 5.914, 20.805], [7.504, 2.416, 22.383], [3.544, 7.664, 22.76], [4.92, 0.666, 21.288], [6.357, 0.667, 22.812], [1.104, 4.163, 22.818], [3.374, 5.931, 18.625], [7.502, 5.914, 22.39], [4.523, 2.462, 17.283], [5.842, 4.049, 17.234], [1.107, 0.666, 22.813], [1.104, 7.667, 22.822], [6.354, 7.666, 22.815], [2.053, 0.688, 15.478], [10.134, 5.854, 17.374], [2.131, 0.677, 18.898], [4.916, 4.165, 21.287], [8.756, 9.411, 20.804], [2.481, 8.184, 15.005], [4.661, 7.694, 19.17], [0.782, 2.417, 20.999], [4.917, 7.663, 21.289], [2.122, 7.551, 18.784], [6.015, 7.718, 17.543], [7.392, 4.372, 18.498], [4.619, 4.159, 19.143], [7.73, 8.237, 14.095], [3.11, 7.565, 13.379], [3.363, 2.086, 15.572], [3.59, 4.011, 15.539], [9.402, 9.025, 10.156], [9.455, 6.705, 11.14], [7.366, 7.655, 19.02], [4.225, 4.192, 13.541], [5.7, 1.177, 12.58], [3.842, 9.857, 13.674], [2.078, 4.284, 18.811], [10.505, 4.805, 13.518], [10.187, 7.439, 15.392], [8.553, 6.929, 15.044], [0.535, 5.419, 11.87], [2.243, 5.988, 16.754], [3.239, 9.732, 15.528], [7.027, 9.476, 17.175]]}, "run_times": ["melt and quench of 2 cells with the learned potential PET-MAD, 64 runs (162 atoms): 2,114 to 5,623 s each on 4 vCPUs (AMD EPYC, Intel Xeon).", "r²SCAN relaxation, 128 runs (162 atoms): 72 to 1,006 s each on 16 vCPUs (AMD EPYC, Intel Xeon).", "HSE06 single point, 4 runs (162 atoms): 407 to 1,090 s each on 16 vCPUs (AMD EPYC, Intel Xeon)."]}